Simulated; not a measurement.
{"formula": "Rh2PtGa2", "space_group": "P-3m1", "property": "orbital make-up of the electronic states", "method": {"name": "r²SCAN, with Löwdin's projections of the states", "program": "our DFT code", "known_error": "In our tests on 61 crystals, our DFT code and VASP agreed within 0.05 eV on a centre and 1 point on a share nine times in ten, but another choice of orbitals often changes a share by 10 to 60% of itself, and typically moves a centre by 0.1 eV, or by 0.3 for an early metal's d and 0.7 for a metal's p."}, "notes": ["Our DFT code projects the states on free atoms' orbitals, made orthogonal by Löwdin's method, and our own script averages over energy, so counts and shares are approximate.", "A shell's centre is the mean energy of the middle 80% of its filled states, over all its element's atoms, and its marks are the means around their 10% and 90% points. Its count includes its share of the bonds, so a formally empty shell has one too.", "Energies are from the Fermi level, and states are counted down to −12 eV, or −17 for Ga 4s and Ga 4p. A shell may have gaps between its marks, so its centre is a mean and needn't be a level. Weight in a distant band can pull a mark far out, and the centre too.", "Densities of states are of both spins, and are converged to about 5%, except beside narrow peaks and in dips. Those at the Fermi level are averaged over about 0.1 eV, so beside a steep edge they take in its tail.", "The rest of the states lies in shells that aren't named, such as most elements' outer s, or in no orbital, as between the atoms. Most metals' empty p shells aren't projected on, so their neighbours' counts and shares take in part of that weight.", "These states are calculated without spin–orbit coupling, which would split Pt 5d."], "values": {"filled_shells": {"Rh 4d": {"electrons_per_atom": 8.4, "centre_eV": -2.1, "lower_mark_eV": -4.5, "upper_mark_eV": -0.7}, "Pt 5d": {"electrons_per_atom": 9.0, "centre_eV": -3.3, "lower_mark_eV": -5.5, "upper_mark_eV": -1.2}, "Ga 4s": {"electrons_per_atom": 1.1, "centre_eV": -7.16, "lower_mark_eV": -9.3, "upper_mark_eV": -2.8}, "Ga 4p": {"electrons_per_atom": 2.1, "centre_eV": -3.75, "lower_mark_eV": -7.2, "upper_mark_eV": -1.0}}, "states_at_the_fermi_level_per_eV_per_atom": 0.42, "mean_states_per_eV_per_atom_in_ranges_from_the_fermi_level": {"−1.5 to 0 eV": 1.16, "−0.3 to 0 eV": 0.47, "0 to 0.3 eV": 0.4, "0 to 1.5 eV": 0.23}, "shares_at_the_fermi_level_percent": {"Rh 4d": 59, "Ga 4p": 19, "Pt 5d": 11, "Ga 4s": 4, "the rest": 7}, "states_at_the_fermi_level_per_eV_per_atom_of_its_element": {"Rh 4d": 0.62, "Pt 5d": 0.24, "Ga 4s": 0.045, "Ga 4p": 0.2}}, "structure": {"cell": {"a": 4.142, "c": 5.13}, "sites": [["Rh", "2d", "1/3", "2/3", 0.3247], ["Pt", "1a", 0, 0, 0], ["Ga", "2d", "1/3", "2/3", 0.8033]], "relaxed_in": "r²SCAN", "starting_structure": "a calculated one from the Alexandria database"}, "ground_state": {"method": "r²SCAN", "program": "our DFT code", "energy_above_hull_meV_per_atom": 83, "magnetic_order": "none"}, "notes_on_the_results": {"notes": ["Within 1.5 eV of the Fermi level the density of states, per eV and atom and averaged over about 0.1 eV, is highest (1.89) at −1.15 eV. Within 1.5 eV of the Fermi level it is lowest (0.13) at +0.70 eV."]}, "run_times": {"this_property": ["Our DFT code, r²SCAN single point with density of states (5 atoms, 700 k-points, 4,212-point k-mesh for the density of states): 46 s on 4 vCPUs (Intel Xeon)."]}}